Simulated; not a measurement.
{"formula": "C8H20I4N4Zn", "space_group": "P-1", "property": "orbital make-up of the electronic states", "method": {"name": "r²SCAN+rVV10, with Löwdin's projections of the states", "program": "our DFT code", "known_error": "In our tests on 61 crystals, our DFT code and VASP agreed within 0.05 eV on a centre and 1 point on a share nine times in ten, but another choice of orbitals often changes a share by 10 to 60% of itself, and typically moves a centre by 0.1 eV, or by 0.3 for an early metal's d and 0.7 for a metal's p."}, "notes": ["Our DFT code projects the states on free atoms' orbitals, made orthogonal by Löwdin's method, and our own script averages over energy, so counts and shares are approximate.", "A shell's centre is the mean energy of the middle 80% of its filled states, over all its element's atoms, and its marks are the means around their 10% and 90% points. Its count includes its share of the bonds, so a formally empty shell has one too.", "In our tests against measurement (in arXiv:1505.05245 and arXiv:2007.11150), r²SCAN put the d states of Zn and Cd 1.6 to 3.2 eV too high.", "Energies are from the valence-band top, and states are counted down to −12 eV, or −17 for Zn 3d. A shell may have gaps between its marks, so its centre is a mean and needn't be a level. Weight in a distant band can pull a mark far out, and the centre too.", "The shares of the highest filled and the lowest empty state are means over any states that are degenerate with them. Those within 0.3 eV can differ, since a flatter band nearby can outweigh that state.", "The rest of the states lies in shells that aren't named, such as most elements' outer s, or in no orbital, as between the atoms. Most metals' empty p shells aren't projected on, so their neighbours' counts and shares take in part of that weight.", "These states are calculated without spin–orbit coupling, which would split I 5p.", "The remaining notes are on the crystal's structure and ground state.", "In a crystal of molecules, the gap in r²SCAN+rVV10 was typically 35 to 45% narrower than by G₀W₀ in our tests.", "With spin–orbit coupling a gap in r²SCAN+rVV10 is usually too narrow, so it needn't be nearer the real one than the gap without."], "caution": "Some of these results are doubtful; see the notes after them.", "values": {"filled_shells": {"N 2p": {"electrons_per_atom": 3.8, "centre_eV": -5.3, "lower_mark_eV": -9.6, "upper_mark_eV": -1.1}, "H 1s": {"electrons_per_atom": 0.7, "centre_eV": -5.77, "lower_mark_eV": -10.4, "upper_mark_eV": -2.7}, "Zn 3d": {"electrons_per_atom": 10.0, "centre_eV": -5.23, "lower_mark_eV": -5.9, "upper_mark_eV": -4.4}, "C 2p": {"electrons_per_atom": 2.9, "centre_eV": -5.58, "lower_mark_eV": -8.9, "upper_mark_eV": -3.2}, "I 5p": {"electrons_per_atom": 5.3, "centre_eV": -1.18, "lower_mark_eV": -3.2, "upper_mark_eV": -0.2}}, "shares_within_0.3_eV_of_the_valence_band_top_percent": {"I 5p": 93, "N 2p": 3, "C 2p": 1, "H 1s": 1, "the rest": 1}, "shares_within_0.3_eV_of_the_conduction_band_bottom_percent": {"I 5p": 93, "H 1s": 1, "C 2p": 1, "the rest": 5}, "shares_of_the_highest_filled_state_percent": {"I 5p": 92, "N 2p": 5, "H 1s": 1, "C 2p": 1, "Zn 3d": 1, "the rest": 1}, "shares_of_the_lowest_empty_state_percent": {"I 5p": 93, "H 1s": 1, "C 2p": 1, "the rest": 5}}, "structure": {"cell": {"a": 8.326, "b": 9.058, "c": 12.116, "alpha": 95.04, "beta": 103.42, "gamma": 91.29}, "sites": [["N", "2i", 0.2003, 0.1917, 0.3655], ["N", "2i", 0.2264, 0.4649, 0.2758], ["N", "2i", 0.245, 0.0452, 0.1607], ["N", "2i", 0.2687, 0.319, 0.071], ["H", "2i", 0.0993, 0.1482, 0.3874], ["H", "2i", 0.1542, 0.3773, 0.4665], ["H", "2i", 0.1321, 0.5237, 0.2957], ["H", "2i", 0.1612, 0.906, 0.2658], ["H", "2i", 0.1712, -0.0218, 0.0956], ["H", "2i", 0.1891, 0.3576, 0.0035], ["H", "2i", 0.2022, 0.5993, 0.1426], ["H", "2i", 0.2557, 0.1293, 0.9576], ["H", "2i", 0.3461, 0.3008, 0.5207], ["H", "2i", 0.3401, 0.0207, 0.4465], ["H", "2i", 0.3727, 0.8874, 0.2654], ["H", "2i", 0.3826, 0.5375, 0.4369], ["H", "2i", 0.3907, 0.6331, 0.2467], ["H", "2i", 0.4437, 0.1344, 0.3717], ["H", "2i", 0.4521, 0.9878, 0.093], ["H", "2i", 0.4532, 0.3879, 0.3596], ["H", "2i", 0.4335, 0.5014, 0.0683], ["H", "2i", 0.4536, 0.2195, -0.0027], ["H", "2i", 0.4856, 0.1419, 0.196], ["H", "2i", 0.4926, 0.393, 0.1833], ["Zn", "2i", 0.1342, 0.2512, 0.1925], ["C", "2i", 0.2607, 0.3271, 0.4423], ["C", "2i", 0.2756, 0.9671, 0.2647], ["C", "2i", 0.3251, 0.0783, 0.3692], ["C", "2i", 0.3012, 0.5461, 0.1992], ["C", "2i", 0.3432, 0.4348, 0.3814], ["C", "2i", 0.3461, 0.1879, 0.029], ["C", "2i", 0.3947, 0.0862, 0.1233], ["C", "2i", 0.3862, 0.4403, 0.129], ["I", "2i", 0.169, 0.7542, 0.9188], ["I", "2i", 0.1824, 0.364, 0.7594], ["I", "2i", 0.1984, 0.0602, 0.6639], ["I", "2i", 0.2091, 0.7491, 0.5631]], "relaxed_in": "r²SCAN+rVV10", "starting_structure": "a measured one from the Crystallography Open Database"}, "ground_state": {"method": "r²SCAN+rVV10", "program": "our DFT code", "energy_above_hull_meV_per_atom": 150, "magnetic_order": "none"}, "notes_on_the_results": {"notes": ["What a shell has below the lowest energy that is counted, as in the 2s bands of N, O and F, is left out, so its count can be short. That limit may run through a band here, so the marks and centres of H 1s may depend on it.", "The remaining notes are on the crystal's structure and ground state.", "Its volume ends 5% smaller than in the measured structure from which it began. The calculation leaves out thermal and zero-point expansion.", "The ground state's band edges weren't searched for again with spin–orbit coupling, so its gap with that may be too wide."]}, "run_times": {"this_property": ["Our DFT code, r²SCAN+rVV10 single point with density of states (74 atoms, 3×3×3 k-mesh, 210-point k-mesh for the density of states): 2.2 min on 16 vCPUs (AMD EPYC)."]}}